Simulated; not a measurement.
{"formula": "Na2YbGeO4", "space_group": "I-42m", "property": "lattice thermal conductivity", "of": {"temperature_K": 600}, "method": {"name": "the phonons' Boltzmann equation with three-phonon, four-phonon and isotope scattering but none by electrons, and wave-like tunnelling between branches, on forces from r²SCAN", "program": "The DFT code, phono3py 4.13 and FourPhonon 1.3, with our own scripts for the force constants", "known_error": "In our test of r²SCAN near 300 K on 7 crystals with such strongly damped phonons, it was typically a factor of 1.4 from the measured value, and mostly too low. None of those was a metal or a magnet, or held hydrogen."}, "notes": ["The crystal is taken as perfectly ordered, and any mixing of its elements on one kind of site, as in a solid solution, would usually lower the conductivity, and greatly if their masses differ widely.", "The conductivity is a mean over directions, for the perfect lattice as it is at 0 K, whether or not that survives to this temperature.", "The force constants were fitted to the forces in 140 randomly displaced supercells, without the long-range forces of Born charges, which need a gap.", "In r²SCAN the crystal has no gap, or one of under 0.1 eV. Heat that electrons carry, which is most of a good metal's, is left out, and so is their scattering of phonons. In our test, InAs, InSb and black phosphorus, whose calculated gaps are under 0.1 eV, came within 13% of their measured conductivities. Cu, TiC and θ-TaN came within 15% of the lattice's part in published calculations that have that scattering, but W was 4 times as high. Al was about 2 to 3.5 times as high as published even without it. TiN, HfN, TaC and NbC, which were checked for their high values, were 4 to 9 times as high as published lattice parts.", "The strongest bonds set the cubic forces' share, which says little of a loosely held atom.", "The carriers' medians are weighted by the heat that each mode carries, and that of the free path needn't be the product of the other two. These medians follow whichever modes still carry the heat, so more scattering can raise them.", "Branches are counted from the lowest at each wavevector.", "The phonons' mesh has 1,210 wavevectors, and a listed mode's share of the heat is that of all its equivalent wavevectors together. The modes nearest Γ also stand for the longer waves that the mesh misses, so their shares, and those of the lowest frequencies, depend on the mesh.", "Tunnelling between branches is in the conductivity, and is left out of the shares of the heat and of the medians.", "The heat capacity and the diffusivity too are the vibrations' alone.", "The supercells' electrons are smeared by 0.2 eV, which weakens any anomaly that comes from the Fermi surface.", "Wavevectors q are in the reciprocal axes of the conventional cell.", "The values leave out spin–orbit coupling.", "The remaining notes are on the crystal's structure and ground state.", "r²SCAN binds trivalent Yb too weakly, by about 0.6 eV for each Yb atom beyond its usual error, and divalent YbCl₂ by 0.4, in our tests against measurement.", "r²SCAN puts ytterbium's filled 4f states too high, so the real gap may be much wider than r²SCAN's."], "caution": "Some of these results are doubtful; see the notes after them.", "structure": {"cell": {"a": 4.815, "c": 10.295}, "sites": [["Na", "4d", 0, 0.5, 0.25], ["Yb", "2a", 0, 0, 0], ["Ge", "2b", 0, 0, 0.5], ["O", "8i", 0.2108, 0.2108, 0.3979]], "relaxed_in": "r²SCAN", "starting_structure": "a calculated one from the Alexandria database"}, "values": {"conductivity_W_per_m_K": 2.9, "conductivity_by_axis_W_per_m_K": {"a": 3.3, "b": 3.3, "c": 2.1}, "isotopically_pure_conductivity_W_per_m_K": 2.9, "conductivity_in_100_nm_grains_W_per_m_K": 2.3, "conductivity_by_axis_within_one_100_nm_grain_W_per_m_K": {"a": 2.6, "b": 2.6, "c": 1.6}, "frequency_below_which_heat_is_carried_in_100_nm_grains_cm-1": {"50%": 61, "90%": 179}, "percent_of_heat_by_the_lowest_three_branches_in_100_nm_grains": 72, "lattice_thermal_diffusivity_mm2_per_s": 1.1, "isochoric_heat_capacity_MJ_per_m3_K": 2.61, "heat_carriers": {"median_free_path_nm": 14, "median_speed_km_per_s": 2.2, "median_lifetime_ps": 6.0, "percent_of_heat_capacity_that_carries_half_the_heat": 1.3}, "frequency_below_which_heat_is_carried_cm-1": {"50%": 51, "90%": 163}, "percent_of_heat_by_frequency_cm-1": {"0 to 25": 17, "25 to 50": 30, "50 to 75": 22, "75 to 100": 8, "100 to 125": 4, "125 to 150": 6, "150 to 175": 4, "175 to 200": 3, "200 to 225": 2, "over 225": 3}, "percent_of_heat_by_branch": {"1": 21, "2": 31, "3": 27, "4": 2, "5": 3, "6": 4, "7 to 24": 13}, "modes_that_carry_the_most_heat": [{"branch": 3, "at": "q = (1/11, 0, 0)", "equivalent_wavevectors": 4, "frequency_cm-1": 28, "speed_km_per_s": 4.4, "lifetime_ps": 33, "percent_of_heat": 5.0}, {"branch": 2, "at": "q = (1/11, 0, 0)", "equivalent_wavevectors": 4, "frequency_cm-1": 17, "speed_km_per_s": 2.6, "lifetime_ps": 70, "percent_of_heat": 3.9}, {"branch": 3, "at": "q = (1/11, 0, 1/5)", "equivalent_wavevectors": 8, "frequency_cm-1": 40, "speed_km_per_s": 4.1, "lifetime_ps": 14, "percent_of_heat": 3.3}, {"branch": 1, "at": "q = (1/11, 0, 0)", "equivalent_wavevectors": 4, "frequency_cm-1": 16, "speed_km_per_s": 2.5, "lifetime_ps": 58, "percent_of_heat": 2.8}, {"branch": 2, "at": "q = (1/11, 0, 1/5)", "equivalent_wavevectors": 8, "frequency_cm-1": 23, "speed_km_per_s": 2.6, "lifetime_ps": 30, "percent_of_heat": 2.8}, {"branch": 3, "at": "q = (0, 0, 1/5)", "equivalent_wavevectors": 2, "frequency_cm-1": 27, "speed_km_per_s": 4.0, "lifetime_ps": 33, "percent_of_heat": 2.1}, {"branch": 3, "at": "q = (1/11, 1/11, 1/5)", "equivalent_wavevectors": 8, "frequency_cm-1": 51, "speed_km_per_s": 4.3, "lifetime_ps": 9.3, "percent_of_heat": 2.1}, {"branch": 1, "at": "q = (1/11, 0, 1/5)", "equivalent_wavevectors": 8, "frequency_cm-1": 17, "speed_km_per_s": 1.9, "lifetime_ps": 31, "percent_of_heat": 1.6}], "heat_capacity_weighted_anharmonic_linewidth_percent_of_frequency": 5.0, "cubic_forces_at_classical_thermal_displacements_percent_of_harmonic": 28, "four_phonon_percent_of_heat_carrying_phonons_scattering": 11, "tunnelling_percent_of_conductivity": 9}, "ground_state": {"method": "r²SCAN", "program": "dft", "energy_above_hull_meV_per_atom": 146, "magnetic_order": "none"}, "notes_on_the_results": {"notes": ["The conductivity would be 12% higher without four-phonon scattering, and 2% lower in the relaxation-time approximation.", "Our own correction for the longest sound waves, which phono3py's mesh samples poorly, gives 11% of the conductivity.", "The grains' walls are taken to scatter every phonon. The conductivity in grains includes 0.25 W/(m K) of tunnelling, which was calculated again with the walls' scattering added to the modes' widths. The values by axis within one grain include tunnelling.", "Tunnelling isn't calculated again for the mean values without four-phonon scattering and with one isotope of each element, but is held at 0.25 W/(m K).", "By the fitted force constants, the lowest optical mode at Γ is 116 cm⁻¹, moving the atoms mostly perpendicular to c, with 35% of its kinetic energy on Na, 34% on Yb and 27% on O; and the lowest mode of the waves that double the cell, at q = (1/2, 1/2, 0), is 45 cm⁻¹, moving the atoms mostly perpendicular to c, with 78% of its kinetic energy on Yb and 13% on O. A mode can be low because its atoms are heavy, so these shares needn't show which atom is held most loosely.", "At 600 K its phonons are strongly damped. Heat then also shifts their frequencies, which is left out, and can change the value by a third or more.", "A separate calculation of its harmonic spectrum, by frozen waves, found no imaginary mode at its own wavevectors.", "The remaining notes are on the crystal's structure and ground state.", "Spin–orbit coupling takes the ground state's density of states at the Fermi level from 0.00 to 2.64 per eV per atom."]}, "run_times": {"this_property": ["Drawing of randomly displaced supercells: 1 s on 4 vCPUs (AMD EPYC).", "r²SCAN single point, 144 runs: from 9 s (24 atoms, 45 k-points) to 96 s (40 atoms, 96 k-points) on 16 vCPUs (Intel Xeon), summing to 70 min.", "phono3py and FourPhonon, phonon Boltzmann transport with three-phonon scattering and randomly sampled four-phonon processes, after a fit of force constants to given forces (8 atoms, 1,210 three-phonon q-points): 2.8 min on 16 vCPUs (AMD EPYC).", "Together these used 19 vCPU-hours."]}}